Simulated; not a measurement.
{"formula": "C14H12CdN4OS2", "space_group": "C2/c", "property": "relaxed structure and formation energy", "method": {"name": "r²SCAN+rVV10", "program": "dft", "known_error": "On molecular and organic crystals with hydrogen in our tests, none with a Hubbard U, it put 14 formation energies 0.1 eV per atom below their measured enthalpies, and made volumes 5% too small, on average. Its competing phases and elements may have used any of our builds. Put on one zero, their energies agreed within 0.13 meV per atom in nine of ten, but about one magnetic run in fifty ended in another state."}, "notes": ["The hull is built from a list of measured and predicted phases of these elements, in the same method. Most of those were relaxed by a learned potential and then loosely by DFT, which in a few left the potential's cell as it was.", "The formation energy leaves out zero-point energy, which matters with so much hydrogen, and in our tests those of compounds rich in N–H bonds lay 0.06 to 0.19 eV per atom below their measured enthalpies.", "An organic compound can lie far above the hull and still keep, since its bonds change only over high barriers.", "The groups are judged by their atoms' distances, and leave out bonds to metals.", "A label such as C1 counts that element's sites, in the structure's order.", "The formation energy is relative to hcp Cd, graphite, O₂ molecules, N₂ molecules, H₂ molecules and orthorhombic S₈.", "Our list of phases has no other structure of this formula, so none was compared.", "The gap in r²SCAN+rVV10 is typically 20 to 30% too narrow, by our tests."], "caution": "Some of these results are doubtful; see the notes after them.", "structure": {"cell": {"a": 9.447, "b": 7.856, "c": 20.159, "beta": 92.8}, "sites": [["Cd", "4a", 0, 0, 0], ["C", "8f", 0.0629, 0.4491, 0.329], ["C", "8f", 0.1021, 0.3212, 0.2858], ["C", "8f", 0.1467, 0.386, 0.5391], ["C", "8f", 0.1527, 0.1314, 0.6829], ["C", "8f", 0.1665, 0.4633, 0.8663], ["C", "8f", 0.1906, 0, 0.1409], ["C", "8f", 0.2438, 0.2782, 0.2806], ["O", "4e", 0, 0.2276, 0.25], ["N", "8f", 0.0685, 0.2758, 0.5235], ["N", "8f", 0.0847, 0.094, 0.1047], ["H", "8f", 0.0059, 0.1023, 0.3704], ["H", "8f", 0.0482, 0.4798, 0.1665], ["H", "8f", 0.0415, 0.1614, 0.6878], ["H", "8f", 0.1177, 0.2146, 0.0943], ["H", "8f", 0.1357, 0.3664, 0.901], ["H", "8f", 0.2277, 0.3237, 0.7524], ["S", "8f", 0.2506, 0.4563, 0.0624]], "relaxed_in": "r²SCAN+rVV10", "before_relaxation": {"source": "a measured one from the Crystallography Open Database", "space_group": "C2/c", "cell": {"a": 9.441, "b": 8.085, "c": 20.666, "beta": 93.49}, "sites": [["Cd", "4a", 0, 0, 0], ["C", "8f", 0.0641, 0.4618, 0.3286], ["C", "8f", 0.1023, 0.3396, 0.2862], ["C", "8f", 0.1479, 0.3798, 0.5386], ["C", "8f", 0.1521, 0.1143, 0.6823], ["C", "8f", 0.1689, 0.4537, 0.8659], ["C", "8f", 0.1891, 0.0104, 0.14], ["C", "8f", 0.244, 0.2995, 0.2809], ["O", "4e", 0, 0.2469, 0.25], ["N", "8f", 0.076, 0.2677, 0.527], ["N", "8f", 0.0815, 0.0997, 0.1025], ["H", "8f", 0.0009, 0.1039, 0.3781], ["H", "8f", 0.0343, 0.4882, 0.1678], ["H", "8f", 0.0538, 0.1407, 0.6861], ["H", "8f", 0.1173, 0.2011, 0.0959], ["H", "8f", 0.1424, 0.3703, 0.896], ["H", "8f", 0.2301, 0.2878, 0.7476], ["S", "8f", 0.2472, 0.4558, 0.0576]]}}, "values": {"formation_energy_eV_per_atom": -0.075, "energy_above_hull_meV_per_atom": 228, "cohesive_energy_eV_per_atom": 4.94, "band_gap_eV": 3.28, "gap_is_direct": true, "least_direct_gap_eV": 3.28, "density_g_per_cm3": 1.91, "volume_Å3_per_atom": 10.99, "magnetic_order": "none", "covalent_groups_of_non_metals_per_formula_unit": {"C12H12N2O": 1, "CNS": 2}, "dimensions_of_bonding": 3, "is_polar": false, "nearest_neighbours_Å": {"N–H": 1.02, "C–H": 1.08, "C–N": 1.17, "C–C": 1.39, "C–O": 1.39, "C–S": 1.64, "Cd–N": 2.3}, "neighbours": {"Cd": "4 N (2 at 2.30 and 2 at 2.34 Å) and 2 S at 2.75 Å [CdN₄S₂ octahedron, angles 84 to 96°]", "C1, C4, C5 and C7": "1 H at 1.08 to 1.09 Å and 2 C at 1.39 Å (C–C–C 119 to 120°)", "C2": "1 O at 1.39 Å and 2 C at 1.39 Å", "C3": "1 N at 1.17 Å and 1 S at 1.64 Å (N–C–S 178°)", "C6": "2 C at 1.39 Å and 1 N at 1.42 Å", "O": "2 C at 1.39 Å (116° apart)", "N1": "1 C at 1.17 Å and 1 Cd at 2.30 Å (C–N–Cd 157°)", "N2": "2 H at 1.02 Å (108° apart), 1 C at 1.42 Å and 1 Cd at 2.34 Å (C–N–Cd 120°)", "H1": "1 N at 1.02 Å, facing 1 O at 2.62 Å (N–H···O 120°)", "H2, H3, H5 and H6": "1 C at 1.08 to 1.09 Å", "H4": "1 N at 1.02 Å, facing 1 S at 2.38 Å (N–H···S 165°)", "S": "1 C at 1.64 Å and 1 Cd at 2.75 Å (C–S–Cd 107°)"}, "lowest_mixture_of_other_formulas": [{"formula": "C", "share_of_atoms": 0.382}, {"formula": "(NH4)2S", "space_group": "Fm-3m", "share_of_atoms": 0.324, "formation_energy_eV_per_atom": -0.377, "structure_is_from": "OQMD"}, {"formula": "NH4CH2O2N", "space_group": "Ibam", "share_of_atoms": 0.162, "formation_energy_eV_per_atom": -0.731, "structure_is_from": "the Materials Project"}, {"formula": "C3H6N6", "space_group": "P2_1/c", "share_of_atoms": 0.073, "formation_energy_eV_per_atom": -0.23}, {"formula": "CdS", "space_group": "P6_3mc", "share_of_atoms": 0.059, "formation_energy_eV_per_atom": -0.786, "structure_is_from": "the Materials Project"}], "energy_above_that_mixture_meV_per_atom": 228}, "measured": ["Measured at an unlisted temperature: a = 9.441 Å, b = 8.085 Å, c = 20.666 Å and β = 93.49° (Chen et al., Acta Crystallographica C, 2001; COD 2012314). The relaxed volume is 5.1% smaller. In the measured cell, the relaxed fractional coordinates put every atom but H within 0.18 Å of its measured place, and every H within 0.31 Å. A measured place of H is often rough, above all where it was found with X-rays, which hardly see H and put it too near the atom that it is bonded to."], "notes_on_the_results": {"notes": ["DFT reaches this structure both by itself and after a learned potential has taken the relaxation's first steps. No distortion of lower symmetry was looked for, except any that an order of spins or orbitals brings, so the crystal may be unstable against one.", "Its volume ends 5% smaller than in the measured structure from which it began.", "No moments survive from a start with parallel spins.", "The band gap is direct, at Γ."]}, "run_times": {"relaxation_and_ground_state": ["The learned potential PET-MAD, first guess at the structure, which DFT may not use (68 atoms): 47 s on 4 vCPUs (AMD EPYC).", "r²SCAN+rVV10 single point, 3 runs (68 atoms): from 16 s (50 k-points) to 17 s (15 k-points, spin-polarised) on 16 vCPUs (AMD EPYC), summing to 50 s.", "r²SCAN+rVV10 relaxation, 2 runs (68 atoms, 15 k-points): 26 s (9 steps) and 29 s (10 steps) on 16 vCPUs (AMD EPYC).", "r²SCAN+rVV10 single point with band energies, 2 runs (68 atoms, 15 k-points): 10 s (bands at 5 k-points) and 21 s (bands at 41 k-points) on 16 vCPUs (AMD EPYC).", "Together these used 39 vCPU-minutes."]}}